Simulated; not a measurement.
{"formula": "Y3CuGeS7", "space_group": "P6_3", "property": "surface energy and band edges", "of": {"face": "(1 0 -1 0)", "termination": "half a plane of Cu, with 2 S at 0.85 Å beneath it as cut"}, "method": {"name": "r²SCAN on a slab, with HSE06 for the band edges that are marked so", "program": "dft", "known_error": "In our tests on ten faces, ionisation energies were on average 0.4 eV off in HSE06 and 0.8 in r²SCAN, and up to 1.1 and 1.7 too low (MgO), and seven faces' affinities 0.3 and 0.4 eV off on average, and up to 0.9 and 1.2; the surface energy is untested."}, "notes": ["The band edges are the crystal's own, and leave out the face's states in the gap.", "The cut leaves half of one plane on each side, and a face that ends in a whole plane can have very different values.", "The cut breaks 10.4 Y–S (2.74 to 3.03 Å) and 3.5 Cu–S (2.22 Å) bonds per nm², besides 6.9 Y–Cu (3.11 Å) and 3.5 Cu–Cu (2.93 Å) contacts, for the two new faces together.", "The slab is bare and stoichiometric. A learned potential (PET-OMat) chose its cut and starting positions, from which r²SCAN relaxed it, with its middle held. A reconstruction may have been missed.", "The remaining notes are on the crystal's structure and ground state.", "r²SCAN puts Cu's and Ag's filled d levels too high, so such a compound's gap is typically 0.6 to 1.1 eV too narrow, and can close."], "caution": "Some of these results are doubtful; see the notes after them.", "structure": {"cell": {"a": 9.844, "c": 5.855}, "sites": [["Y", "6c", 0.1359, 0.3582, 0], ["Cu", "2a", 0, 0, 0.0673], ["Ge", "2b", "1/3", "2/3", 0.4185], ["S", "2b", "1/3", "2/3", 0.7929], ["S", "6c", 0.0987, 0.577, 0.2593], ["S", "6c", 0.1013, 0.2581, 0.5462]], "relaxed_in": "r²SCAN", "starting_structure": "a calculated one from the Materials Project", "slab": {"atoms": 72, "thickness_A": 25.6, "surface_cell": {"a": 5.86, "b": 9.84, "gamma": 90.0}}}, "values": {"surface_energy_J_per_m2": 0.72, "ionisation_energy_eV": 5.68, "electron_affinity_eV": 3.55, "ionisation_energy_hse06_eV": 6.16, "electron_affinity_hse06_eV": 3.3, "gap_at_face_eV": 1.78, "filled_surface_states_above_valence_top_eV": 0.35, "tensile_surface_stress_averaged_over_directions_N_per_m": 0.0, "outer_atoms_move_out_from_slab_middle_A": {"Cu": -0.71}}, "ground_state": {"method": "r²SCAN", "program": "dft", "energy_above_hull_meV_per_atom": 0, "magnetic_order": "none"}, "notes_on_the_results": {"notes": ["Relaxing forms new Cu–S bonds of 2.24 Å in place of severed ones.", "It moves Cu atoms by up to 1.3 Å, so the values are of a face that has rearranged, and may no longer end as it was cut.", "Another cut of this face gives 0.67 J/m²."]}, "run_times": {"this_property": ["The learned potential PET-OMat, first guess at the structure, which DFT may not use (24 atoms): 8 s on 4 vCPUs (Intel Xeon).", "The learned potential PET-OMat, screening and relaxations of candidate slabs, 4 runs (at most 128 atoms): from 74 s (1 face) to 9.3 min (14 faces) on 16 vCPUs (AMD EPYC), summing to 15 min.", "r²SCAN relaxation in a fixed cell, 7 runs (cell with vacuum): from 24 s (48 atoms, 6 k-points, 5 steps) to 93 s (72 atoms, 9 k-points, 7 steps) on 16 vCPUs (AMD EPYC), summing to 5.7 min.", "r²SCAN single point, 23 runs: from 13 s (48 atoms, 6 k-points, cell with vacuum) to 8.2 min (120 atoms, 25 k-points, cell with vacuum) on 16 vCPUs (AMD EPYC), summing to 42 min.", "r²SCAN single point, 5 runs (24 atoms): from 17 s (45 k-points) to 41 s (28 k-points) on 4 vCPUs (AMD EPYC), summing to 2.4 min.", "r²SCAN single point with band energies, 2 runs (72 atoms, 12 k-points, bands at 18 k-points, cell with vacuum): 2.2 min each on 16 vCPUs (AMD EPYC).", "r²SCAN single point with band energies (24 atoms, 36 k-points, bands at 1 k-point): 26 s on 4 vCPUs (AMD EPYC).", "HSE06 single point with band energies (24 atoms, 36 k-points, bands at 3 k-points): 63 s on 16 vCPUs (AMD EPYC).", "HSE06 single point, 3 runs (48 atoms, cell with vacuum): from 99 s (6 k-points) to 2.9 min (9 k-points) on 16 vCPUs (AMD EPYC), summing to 6.3 min.", "Together these used 20 vCPU-hours.", "These runs were for 8 cuts of its faces together."]}}